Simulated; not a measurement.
{"step": "Co(CO)* → Co* + CO*", "covered_by": "O*, 9 in the cell, or 8.1 a nm²", "face": "CoSi₂(111)", "about": "Part of a network of reactions for the thermal atomic layer deposition of CoSi2 on itself. The slab was cut from the crystal at rev-vdW-DF2's lattice (a = 5.349 Å), and is 10.7 Å thick, with its lowest 50% of atoms held and Si outermost. In rev-vdW-DF2 it had the lowest surface energy of 18 endings of 9 low-index faces that aren't polar, each in its smallest cell, at chemical potentials midway between those of the film's equilibria with its two neighbouring solids. In rev-vdW-DF2's tests of this slab with Cl, CO and an adatom, a finer k-mesh than the energies' moved an energy of adsorption by up to 0.02 eV (1.6%), a wider cell (where the site was the same) by 0.01 eV (1.2%), and more held layers by 0.09 eV (7.5%), where the percentages are of those energies' mean size.", "method": "Plane-wave PAW DFT in our DFT code. rev-vdW-DF2 made the structures and vibrations, from starts that learned potentials proposed, and r²SCAN+rVV10, optB88-vdW and RPBE are single points on those structures. optB88-vdW is close kin to rev-vdW-DF2, so their agreement shows little. RPBE has no dispersion, so it binds large fragments too weakly, to the slab and to each other. A star marks what is adsorbed. Energies are electronic, with no zero-point energy unless they say so. PET-MAD ran with D3 dispersion. The slab is Co36Si72, with its lowest 54 atoms held, in a cell of 1.12 nm² by 27.5 Å, with a dipole correction. Its k-mesh is 2×2 shifted for structures and 3×3 shifted for energies, which are extrapolated from a Gaussian smearing of 0.2 eV. Each energy had a search for lower electronic states. rev-vdW-DF2's also tested for a magnet, and the other methods have spin only where it found one. In a bond or a structure the slab's atoms are marked (s) and the layer's (l), and z is from the slab's highest atom under the layer alone. Atoms count as bonded within 1.22 times the sum of their covalent radii plus 0.1 Å, and hollows of different stacking aren't told apart. Wavenumbers are with the slab held still, so by the reduced mass the stretch of a bond to one of its atoms is too low, by up to about half where that atom is much the lighter. The layer is held still too, so the stretch of a heavy atom's bond to one of its light atoms can be several times too low. The layer's copies are spectators, and whatever the equation names is added to them. Every structure has that same count, which stay whole on the slab but are arranged anew, and its energy is taken against the layer alone, as its own search arranged it, which needn't be the lowest way. What is added can squeeze the spectators into the rest of a small cell, which can cost more than on a wide face at this coverage. Only a metal atom that is added, bare or in a complex, may bond to spectators, and not if one of its ligands is their like. Any other bond to one counts as another species, and so as another step. Whether such a layer would form, or last at a process's temperature, isn't tested here. Each reactant and product is at its lowest found, in a cell of its own with the whole layer.", "the_layer_alone_in_rev-vdW-DF2": {"copies_by_their_bonds": {"O to 1 Co and 1 Si": 4, "O to 1 Co and 2 Si": 3, "O to 2 Si": 2}, "it_rebuilds_the_face": "It moves atoms of the slab by up to about 1.4 Å."}, "search": "The learned potential PET-MAD began 18 scans and 40 guesses with the bonds half made, tried tops in 96 further arrangements of the spectators, and refined the lowest.", "known_errors": ["Against 15 barriers of small molecules on Ru, Rh, Ir and NiAl, derived from measurements (three are those of functionals that match molecular beams, one of them RPBE), the mean absolute error was 0.41 eV (46% of the mean size) in rev-vdW-DF2, 0.50 (55%) in r²SCAN+rVV10, 0.35 (39%) in optB88-vdW and 0.16 (18%) in RPBE. On average rev-vdW-DF2 put the 7 from the gas 0.56 eV (77%) too low, the 5 splittings on the surface 0.29 eV (31%) too low and the 3 recombinations 0.28 eV (22%) too high. In rev-vdW-DF2, 29 differences between them of over 0.2 eV (0.87 on average) were 58% off, and 86% had the right sign. So rev-vdW-DF2 missed our pass mark (0.2 eV and 25%, with differences under 50% off and 85% right in sign). RPBE met it. Trends between faces are barely tested. No measured case had a halogen, a precursor or a large ligand, or was on Mo or a silicide.", "In all 26 whole reactions that were checked against tabulated enthalpies (of metal halides, carbonyls and RuO₄), all four methods put the way from the gaseous precursor to the film too far uphill, by a mean 1.6 to 1.9 eV a molecule (47% to 57% of the mean size). Their spread doesn't show this error, and how it's shared among the steps is unknown.", "That check is of clean faces. Among spectators only two values were checked, water's binding among O on Ru and CO's barrier to burning among O on Rh (with 0.44 of a layer, against the measured 0.5), and the mean absolute error was 0.18 eV (20% of the mean size) in rev-vdW-DF2, 0.33 (37%) in r²SCAN+rVV10, 0.18 (21%) in optB88-vdW and 0.27 (30%) in RPBE. These are too few for a pass.", "A lower arrangement may exist. A fragment that is no step's reactant has seldom had such a start.", "Of 161 random states and tops on covered faces, a search twice as long from another seed found one lower by over 0.1 eV for 29 (18%), by 1.12 eV at most, and only a higher one for 25. It found one for 1 of the 2 that had none.", "In 14 random cases with no spin in the narrower cells, VASP's r²SCAN+rVV10 gave the saddles' heights over their two ends within 0.008 eV of this program's on average (1.0% of their mean size), and 0.04 eV at worst."], "outcome": "Its barrier is unknown, which doesn't show that the step is slow. DFT converged no saddle on the lowest proposed path, and gave no sound estimate of its top.", "reaction_energy_eV": {"covered": {"r²SCAN+rVV10": -0.03, "optB88-vdW": -0.29, "RPBE": -0.32, "signs": "too near zero to tell"}, "clean": {"rev-vdW-DF2": 0.49, "r²SCAN+rVV10": 0.19, "optB88-vdW": 0.54, "RPBE": 0.53}}, "doubts": ["Some of these results are doubtful; see the notes after them."], "notes_on_the_results": {"doubts": ["Co(CO)*, with the layer, moves an atom of the slab by about 1.31 Å, so it doesn't simply lie on the face as that was cut.", "In rev-vdW-DF2 2 of 4 starts of Co(CO)* didn't stay as they were. The lowest of those moved an atom of the surface by 1.9 Å, 0.55 eV below the given state, which may be short-lived.", "Co*, with the layer, moves an atom of the slab by about 1.78 Å, so it doesn't simply lie on the face as that was cut.", "CO*, with the layer, moves an atom of the slab by about 1.5 Å, so it doesn't simply lie on the face as that was cut."]}, "run_times": ["a search for a fragment's layers with the learned potential PET-MAD (126 atoms): 4,763 s on 16 vCPUs (AMD EPYC).", "anneals by molecular dynamics, and relaxations with a learned potential, and not DFT (117 atoms): 65 s on one shared H100.", "relaxations with a learned potential, and not DFT (117 atoms): 2 s on one shared H100.", "rev-vdW-DF2 relaxation of a slab in our DFT code, 4 runs (117 atoms): 71 to 116 s each on 16 vCPUs (AMD EPYC).", "rev-vdW-DF2 single point on a slab in our DFT code, with a search for lower electronic states, 3 runs (117 atoms): 37 to 468 s each on 16 vCPUs (AMD EPYC, Intel Xeon).", "a search for a fragment's poses with the learned potential PET-MAD (111 atoms): 803 s on 16 vCPUs (AMD EPYC).", "a search for a step's saddles with the learned potential PET-MAD, 2 runs (111 to 120 atoms): 2,685 to 3,569 s each on 16 vCPUs (AMD EPYC).", "a search for a fragment's poses among spectators with the learned potential PET-MAD (120 atoms): 732 s on 16 vCPUs (AMD EPYC).", "rev-vdW-DF2 search for a saddle and its ends in our DFT code, with the learned potential PET-MAD choosing the steps, 2 runs (120 atoms): 1,396 to 1,921 s each on 16 vCPUs (AMD EPYC).", "r²SCAN+rVV10 single point on a slab in our DFT code, with a search for lower electronic states (117 atoms): 250 s on 16 vCPUs (AMD EPYC).", "optB88-vdW single point on a slab in our DFT code, with a search for lower electronic states (117 atoms): 158 s on 16 vCPUs (Intel Xeon).", "RPBE single point on a slab in our DFT code, with a search for lower electronic states (117 atoms): 41 s on 16 vCPUs (AMD EPYC).", "rev-vdW-DF2 relaxation of a held top in our DFT code, with the learned potential PET-MAD choosing the steps (120 atoms): 224 s on 16 vCPUs (AMD EPYC)."]}